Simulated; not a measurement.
{"formula": "Tl2CdSnSe4", "space_group": "I-42m", "property": "relaxed structure and ground state", "method": {"name": "r²SCAN", "program": "ABINIT 10.8.3", "in_general": "The crystal is relaxed with density functional theory in ABINIT, a plane-wave PAW code, using r²SCAN, a meta-GGA functional, with spin. DFT starts from a learned potential's guess (PET-MAD or PET-OMat) where that lies near the starting structure, and from the starting structure too where the guess goes far. A few collinear magnetic orders are tried wherever a moment survives, and the relaxation keeps the starting symmetry unless such an order lowers it. All this is at 0 K, for perfectly ordered crystals, without zero-point energy, spin–orbit coupling, a Hubbard U or long-range dispersion forces. ABINIT's PAW files are the JTH set, which was made with PBE.", "caveats": ["Spin–orbit coupling, which is left out, may narrow this gap. In our tests on 202 insulators with thallium, pooled over methods from PBE and r²SCAN to hybrids and G₀W₀, it took 0.15 eV off the gap in the median, and up to 1.0."]}, "structure": {"cell": {"a": 8.161, "c": 6.935}, "sites": [["Tl", "4c", 0, 0.5, 0], ["Cd", "2a", 0, 0, 0], ["Sn", "2b", 0, 0, 0.5], ["Se", "8i", 0.1712, 0.1712, 0.2663]], "relaxed_in": "r²SCAN", "starting_structure": "a calculated one, made by putting other elements into a structure from the Materials Project or the Crystallography Open Database and relaxing it with the learned potential PET-OMat", "before_relaxation": {"space_group": "I-42m", "cell": {"a": 8.253, "c": 7.038}, "sites": [["Tl", "4c", 0, 0.5, 0], ["Cd", "2a", 0, 0, 0], ["Sn", "2b", 0, 0, 0.5], ["Se", "8i", 0.1704, 0.1704, 0.2661]]}}, "values": {"volume_Å3_per_atom": 28.87, "density_g_per_cm3": 6.87, "formation_energy_eV_per_atom": -0.572, "band_gap_eV": 1.06, "least_direct_gap_eV": 1.06, "magnetic_order": "none"}, "notes_on_the_results": {"notes": ["Relaxed Tl₂CdSnSe₄: space group I-42m, 8 atoms in the primitive cell, 28.87 Å³ per atom, 6.87 g/cm³", "Neighbours: Tl has 8 Se (4 at 3.43 and 4 at 3.54 Å) and 2 Tl at 3.47 Å. Cd has 4 Se at 2.70 Å [CdSe₄ tetrahedron, angles 94 to 118°]. Sn has 4 Se at 2.56 Å [SnSe₄ tetrahedron, angles 101 to 114°]. Se has 1 Sn at 2.56 Å, 1 Cd at 2.70 Å (Sn–Se–Cd 82°) and 4 Tl (2 at 3.43 and 2 at 3.54 Å). The shortest Cd–Sn distance is 3.47 Å.", "Formation energy: −0.572 eV per atom, from hcp Tl (space group P6_3/mmc), hcp Cd (space group P6_3/mmc), grey Sn (space group Fd-3m) and trigonal Se (space group P3_121).", "Magnetism: no moments survive from a start with parallel spins.", "Band gap (r²SCAN): 1.06 eV, direct, at the zone-boundary point k = (1, 0, 0). Spin–orbit coupling, which is left out, may narrow this gap. In our tests on 202 insulators with thallium, pooled over methods from PBE and r²SCAN to hybrids and G₀W₀, it took 0.15 eV off the gap in the median, and up to 1.0. Here k is in the reciprocal axes of the conventional cell."]}, "run_times": {"this_calculation": ["The learned potential PET-MAD, first guess at the structure, which DFT may not use (8 atoms): 13 s on 4 vCPUs (AMD EPYC).", "ABINIT, r²SCAN single point (8 atoms, 3×3×3 k-mesh, spin-polarised, light settings): 86 s on 16 vCPUs (Intel Xeon).", "The learned potential PET-OMat, finite-difference Hessian to precondition DFT's relaxation, 2 runs (8 atoms): 7 to 8 s each on 4 vCPUs (Intel Xeon).", "ABINIT, r²SCAN relaxation, 2 runs (8 atoms, 3 steps): 3.0 min (3×3×3 k-mesh) and 6.5 min (5×5×5 k-mesh) on 16 vCPUs (Intel Xeon).", "ABINIT, r²SCAN single point with band energies (8 atoms, 45 k-points, bands at 39 k-points): 2.4 min on 16 vCPUs (Intel Xeon).", "Together these used 3.6 vCPU-hours."]}}